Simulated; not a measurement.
{"formula": "BiS2", "space_group": "C2/m", "property": "spin–orbit splittings at the band edges", "method": {"name": "r²SCAN with spin–orbit coupling", "program": "dft", "known_error": "In our tests on 11 semiconductors with no atom heavier than tellurium, r²SCAN's split-off energies were typically 5% under the measured ones (in Carrier and Wei, arXiv:cond-mat/0403409), while its gaps are usually too narrow, and its spin splittings have had only one test against measurement (Sakano et al., arXiv:1205.3005)."}, "notes": ["The bands, and so the gap, were made self-consistent with spin–orbit coupling, with no atom moved.", "The crystal has an inversion, which with time reversal keeps every level twofold, so no band's spins are split.", "Coordinates of k are in the reciprocal axes of the conventional cell.", "The remaining notes are on the crystal's structure and ground state.", "A crystal with this formula and space group has been made, but this one began from another, predicted structure, and needn't have the same arrangement of atoms.", "Without spin–orbit coupling, the gap in r²SCAN+rVV10 of a compound of Pb, Bi or Po can be far wider than the real one, as it is in PbTe and Bi₂Te₃.", "With spin–orbit coupling a gap in r²SCAN+rVV10 is usually too narrow, so it needn't be nearer the real one than the gap without."], "caution": "The crystal's structure or ground state is in some doubt; see the notes after the results.", "structure": {"cell": {"a": 14.992, "b": 4.052, "c": 5.616, "beta": 110.62}, "sites": [["Bi", "4i", 0.1539, 0, 0.0991], ["S", "4i", 0.2122, 0, 0.7136], ["S", "4i", 0.4789, 0, 0.1613]], "relaxed_in": "r²SCAN+rVV10", "starting_structure": "a calculated one from the Alexandria database"}, "values": {"r²SCAN_gap_without_the_coupling_eV": 1.36, "r²SCAN_gap_with_the_coupling_eV": 1.1, "valence_top_at": "near k = (0.99, 0.18, −0.28)", "conduction_bottom_at": "near k = (0.74, 0, 0.19)", "valence_spin_splitting_meV": 0, "valence_spin_splitting_coefficient_α_eV_Å": 0, "conduction_spin_splitting_meV": 0, "conduction_spin_splitting_coefficient_α_eV_Å": 0}, "measured": ["Measured on BiS2 (monoclinic high-pressure phase, C2/m): band gap 1.1 eV (powder, UV-Vis-NIR spectroscopy)."], "ground_state": {"method": "r²SCAN+rVV10", "program": "dft", "energy_above_hull_meV_per_atom": 48, "magnetic_order": "none"}, "notes_on_the_results": {"notes": ["Without the coupling, neither edge is a threefold level that lies clear of the other bands, so no split-off energy is given.", "The remaining notes are on the crystal's structure and ground state.", "Another structure of this formula, one from the Materials Project in space group C2/m too but with its atoms arranged differently, lies 36 meV per atom below the crystal."]}, "run_times": {"this_property": ["r²SCAN single point, 2 runs (6 atoms): 5 s (64 k-points) and 6 s (243 k-points) on 4 vCPUs (AMD EPYC).", "r²SCAN single point with band energies, 4 runs (6 atoms, 64 k-points): from 5 s (bands at 41 k-points) to 8 s (bands at 67 k-points) on 4 vCPUs (AMD EPYC), summing to 26 s.", "r²SCAN+SOC single point with band energies (6 atoms, 64 k-points, with a search for the band edges over many further k-points): 8 s on 16 vCPUs (AMD EPYC).", "Together these used 4.6 vCPU-minutes."]}}